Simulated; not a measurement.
{"formula": "Y5Co2Ag", "space_group": "I4/mcm", "property": "magnetocrystalline anisotropy and orbital moments", "method": {"name": "r²SCAN with spin–orbit coupling, in the projected form, by second variation, summed by tetrahedra, without the spins' canting", "program": "dft", "known_error": "On 20 ferromagnetic metals in our tests, given their measured structures and orders, it had the measured easy direction for 16 and the anisotropy constant within a factor of two for 10, but another order can reverse its sign. r²SCAN has no unique form for spins that can tilt. On 60 random magnets with small cells, in the DFT code but with smearing, older PAW data and coarser k-meshes, the spin–orbit part in its multicollinear form, which we trust less, differed from the projected form's by a median of 21%, and had the other sign for 6."}, "notes": ["The anisotropy is for 0 K, and includes the dipolar energy. We haven't tested the orbital moments against measurements.", "An element's sites are numbered as they come in the structure.", "The remaining notes are on the crystal's structure and ground state.", "r²SCAN puts the magnetic metals Cr, Fe and Co too low in energy beside many of their compounds, so one that has been made can seem unstable, most of all where that element is among its competing phases.", "r²SCAN can give a metal moments that are too large, or that the real one lacks, and can choose the wrong order."], "values": {"anisotropy_constant_MJ_per_m3": 0.28, "anisotropy_energy_meV_per_magnetic_atom": 0.17, "easy_axis": "c", "direction_is_clear_of_the_k_point_error": true, "orbital_moments_μB": {"spins along c": {"Y1": -0.01, "Y2": -0.008, "Co": 0.066, "Ag": -0.007}, "spins along a": {"Y1": -0.012, "Y2": -0.008, "Co": 0.055, "Ag": -0.006}}}, "structure": {"cell": {"a": 7.684, "c": 13.015}, "sites": [["Y", "4c", 0, 0, 0], ["Y", "16l", 0.1585, 0.6585, 0.1355], ["Co", "8h", 0.3644, 0.8644, 0], ["Ag", "4a", 0, 0, 0.25]], "relaxed_in": "r²SCAN", "starting_structure": "a calculated one from the Alexandria database"}, "ground_state": {"method": "r²SCAN", "program": "dft", "energy_above_hull_meV_per_atom": 43, "magnetic_order": "ferrimagnetic"}, "notes_on_the_results": {"notes": ["Spin–orbit coupling is added to the collinear state by second variation. In r²SCAN the spin moments within atomic spheres are Y1 −0.17, Y2 −0.15, Co 1.04, Ag 0.03 μB.", "The easy axis is c. Spins at right angles to it, along a, cost 0.166 meV per magnetic atom more, so K = 0.277 MJ/m³, to within about 0.010 from the k-points and how they are summed.", "In meV per magnetic atom, the energy along a less that along c is made of +0.165 from spin–orbit coupling in second variation with smearing, +0.001 from removing the smearing and −0.001 from the dipolar fields between the atoms (without a sample's shape). Half the change in each element's spin–orbit energy is Y −0.008, Co +0.178, Ag −0.013. That splits what two elements cause together equally between them, and would add up to the first part if second order were exact.", "Orbital moments are means over a site's atoms, projected on orthogonalised (Löwdin) atomic orbitals, in second variation, and positive where parallel to the atom's spin.", "The dipolar part is summed over the spin density of the run without spin–orbit coupling. It leaves out each atom's field on itself, taking an atom to be all the points that lie nearest to it. With touching spheres as the atoms, it would be −0.002 meV per magnetic atom, in place of −0.001.", "In its projected form, r²SCAN sees the spin density only along the direction that is being tested, so a tilt of the spins away from that direction has no exchange field. Symmetry lets the spins cant when they lie along some of these directions. The projected form leaves out the energy of that canting, which can exceed the whole anisotropy, and reverse its sign.", "The finest k-mesh has 1,000 points. The directions' energies are summed on it by tetrahedra, which have no smearing but converge more slowly with the k-mesh. The density, the spin and orbital moments and the elements' shares have a Gaussian smearing of 0.1 eV. The PAW data and the cutoff, of 561 eV, are the defaults of the DFT code."]}, "run_times": {"this_property": ["r²SCAN single point (16 atoms, 5×5×5 k-mesh, spin-polarised): 75 s on 4 vCPUs (Intel Xeon).", "NumPy and SciPy, dipolar sum over the spin density: 16 s on 4 vCPUs (Intel Xeon).", "r²SCAN single point with force-theorem magnetic anisotropy, continued from the converged state (16 atoms, 5×5×5 k-mesh, 10×10×10 k-mesh for the non-self-consistent bands, spin-polarised): 6.8 min on 4 vCPUs (Intel Xeon).", "Together these used 33 vCPU-minutes."]}}